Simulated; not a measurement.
{"formula": "La2MgNi2", "space_group": "Cmmm", "property": "Bader charges", "method": {"name": "r²SCAN, with Bader's analysis of the density", "program": "our DFT code", "known_error": "In our tests on over 100 crystals, our DFT code's and VASP's mean charges of an element differed by 0.01 e in the median, and by about 0.3 e at most, in perchlorates, where our DFT code's match a calculation with all the electrons."}, "notes": ["A Bader charge is not an oxidation state: in a salt it's usually smaller, and in an alloy it also counts how the atoms share the space.", "Our own script averages the atoms' charges, and gives any maximum of the density on a bond between two like atoms of a non-metal or metalloid to those atoms.", "Electrons between the atoms, as in an electride, count as an atom's unless the density has a maximum there."], "values": {"mean_charges_e": {"La": 1.14, "Mg": 0.14, "Ni": -1.21}, "mean_basin_volumes_Å3": {"La": 25.2, "Mg": 23.7, "Ni": 21.9}}, "structure": {"cell": {"a": 4.009, "b": 15.145, "c": 3.883}, "sites": [["La", "4i", 0, 0.1409, 0], ["Mg", "2c", 0.5, 0, 0.5], ["Ni", "4j", 0, 0.298, 0.5]], "relaxed_in": "r²SCAN", "starting_structure": "a calculated one from the Alexandria database"}, "ground_state": {"method": "r²SCAN", "program": "our DFT code", "energy_above_hull_meV_per_atom": 0, "magnetic_order": "none"}, "run_times": {"this_property": ["Our DFT code, r²SCAN single point with Bader charges (5 atoms, 792 k-points): 40 s on 4 vCPUs (Intel Xeon)."]}}